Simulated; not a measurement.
{"formula": "Ba2SeS", "space_group": "R-3m", "property": "point defect", "of": {"defect": "K on Ba's site"}, "method": {"name": "DD-RSH-CAM supercell at one k-point, with the atoms held where r²SCAN+rVV10 left them after a search in PBEsol, and corrected for its size", "program": "VASP 6.6.1, with our DFT code for the band gap and the permittivities, and pydefect 0.10.1 for the correction", "known_error": "Four deep acceptors' levels were 0.4 to 1.2 eV deeper than measured."}, "notes": ["Charges from +1 to −1 were calculated, in a supercell of 48 atoms whose images lie 12.2 Å apart. There, at one mean-value k-point, away from Γ, VASP relaxed ten defect structures with PBEsol, and then, with r²SCAN+rVV10, the best at each charge that the defect held. A relaxation stops, often at its first step in the second functional, once it is predicted to gain under 4 meV more in the first or 8 meV in the second, and that gain is counted. One that runs out of steps may have up to 50 meV left. The size correction (after Kumagai and Oba) uses a static permittivity of 12.3 to 12.4 by axis.", "This K has no valence electron left to give once the defect's charge is −1, so at +1 the further holes are on the host's atoms. Only the nearest neighbours are listed, so longer bonds may be left out.", "The remaining notes are on the crystal's structure and ground state.", "The gap in r²SCAN+rVV10 is typically 20 to 30% too narrow, by our tests."], "caution": "Some of these results are doubtful; see the notes after them.", "values": {"host_band_gap_eV": 3.59, "stable_charges": [1, -1], "further_charges_may_be_stable": true, "transition_levels": [{"charges": "+1/-1", "above_valence_band_eV": 0.52, "below_conduction_band_eV": 3.07}]}, "structure": {"cell": {"a": 4.595, "c": 22.526}, "sites": [["Ba", "6c", 0, 0, 0.2473], ["Se", "3a", 0, 0, 0], ["S", "3b", 0, 0, 0.5]], "relaxed_in": "r²SCAN+rVV10", "starting_structure": "a calculated one from the Alexandria database"}, "ground_state": {"method": "r²SCAN+rVV10", "program": "our DFT code", "energy_above_hull_meV_per_atom": 4, "magnetic_order": "none"}, "notes_on_the_results": {"notes": ["VASP then ran DD-RSH-CAM on three of the defect's structures and on the perfect cell, with the atoms held. Those are the states that were stable in r²SCAN or might become so, and the hybrid hasn't tested any other charge. The valence-band top is the perfect cell's highest level, moved by r²SCAN's step from its k-point to the true top, and the gap of 3.6 eV is DD-RSH-CAM's by our DFT code. DD-RSH-CAM's share of exact exchange falls from 100% at short range to 22% at long range, which is the inverse of the crystal's electronic permittivity, and is half way between at 0.4 Å.", "As the Fermi level rises through the gap, the defect's charge goes from +1 to −1. (+1/−1) lies 0.52 eV above the valence-band top and 3.07 eV below the conduction-band bottom. It takes more than one electron at once, but there the charge 0 lies 0.09 eV higher, so near that a negative U isn't shown.", "Counting from the valence-band top, the study from r²SCAN+rVV10's energies, in HSE06's gap of 2.9 eV, has (0/−1) at 0.44 eV. That puts (0/−1) 2.46 eV below HSE06's conduction-band bottom. That study's energy at a charge of 0 isn't plain r²SCAN's, whose self-interaction tends to spread a carrier. The trapped hole's energy is taken from its orbital, as calculated in the same structure without that carrier.", "At a charge of −1, it has 3 S at 3.33 Å and 3 Se at 3.37 Å, where Ba had 3 S at 3.21 Å and 3 Se at 3.29 Å. At a charge of +1, it has 3 S at 2.98 to 3.37 Å and 3 Se at 3.09 to 3.41 Å, where Ba had 3 S at 3.21 Å and 3 Se at 3.29 Å, and lies 0.6 Å off the site, and 2 S atoms have moved 1.2 Å towards the defect's site, and two S have formed a bond of 2.14 Å.", "With self-interaction taken out, the study in r²SCAN traps a hole 0.44 eV from the valence-band top, at a charge of 0. Methods can differ by half an eV or more on such a carrier, even on one structure.", "No starting structure put a second hole into the first one's distortion, so a state with two may lie lower than any here, which would deepen its level or add one."]}, "run_times": {"this_property": ["Our DFT code, r²SCAN DFPT permittivity and Born charges with their ground state (4 atoms, 108 k-points, further k-points of its own for the field's response): 26 s on 4 vCPUs (AMD EPYC).", "Our DFT code, RPA@r²SCAN dielectric matrix at one q-point with its ground state (4 atoms, 4 k-points, 1,232 empty bands, 150 eV screening cutoff): 16 s on 16 vCPUs (Intel Xeon).", "Our DFT code, DD-RSH-CAM single point (4 atoms, 64 k-points): 12 s on 16 vCPUs (AMD EPYC).", "Our DFT code, r²SCAN single point, 2 runs (4 atoms): 4 s (64 k-points) and 5 s (256 k-points) on 4 vCPUs (AMD EPYC).", "Our DFT code, r²SCAN single point with band energies, 2 runs (4 atoms, 64 k-points): 5 s (bands at 9 k-points) and 6 s (bands at 48 k-points) on 4 vCPUs (AMD EPYC).", "Our DFT code, HSE06 single point (4 atoms, 64 k-points): 10 s on 16 vCPUs (Intel Xeon).", "Our DFT code, r²SCAN single point with band energies (4 atoms, 196 k-points, bands at 4 k-points): 10 s on 4 vCPUs (Intel Xeon).", "Our DFT code, r²SCAN DFPT Γ-point phonons, permittivity and Born charges with their ground state (4 atoms, 108 k-points, further k-points of its own for the field's response): 57 s on 4 vCPUs (Intel Xeon).", "pydefect, finite-size charge corrections, 17 runs: 2 to 3 s each on 4 vCPUs (AMD EPYC), summing to 36 s.", "Its runs, timed or not, include those on the perfect crystal, and the semilocal search for the defect's structures."]}}